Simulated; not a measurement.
{"material": "amorphous Si₆₄B₃₆ oxynitride with 56% N", "family": "silicate glasses and oxynitrides", "design": {"base": "Si", "second": "B", "second_percent": 36, "third": null, "third_percent": 0, "fourth": null, "fourth_percent": 0, "nitrogen": 56}, "nominal_atomic_percent": {"B": 14.86, "N": 32.88, "O": 25.83, "Si": 26.43}, "method": "One cell of this glass, which learned potentials quenched from the melt and DFT then relaxed. One cell's values scatter about the glass's. Springs kept the hot anions from pairing. So fast a quench leaves more disorder than a real glass has, and the composition may really crystallise or unmix. VASP then calculated the cells in r²SCAN+rVV10 at one k-point, without spin. A cell counts as relaxed if no force is over 0.15 eV/Å. A learned potential proposes how the ions follow a strain or a field, and directions in which it slides are pinned. That can leave one cell's modulus a fifth too high. The moduli are Voigt's averages, an upper bound. Neighbours are counted within 1.32 times the cation's usual distance to its three nearest anions, and their means are over the cations. The mean bond length averages each kind of bond's median. The formation energy is from the elements' crystals and molecules, whose runs had their own cutoff and k-meshes, with no correction. The electrons' responses are plain r²SCAN's. The spectrum is of independent electrons on a finer mesh, with the empty bands raised by HSE06's shift. Tauc's line is fitted where α is 30,000 to 200,000 per cm, and no gap is given where it ends well below the cells' lowest transitions. The index is at 633 nm, from ε∞ in a finite field, with that spectrum's dispersion.", "check_against_measurements": {"summary": "Against measurements on dense films and bulk glasses of oxides and oxynitrides, this method's mean error, and its root-mean-square error in a change, were: density 1% low and 5% (45 cases); Young's modulus 18% low and 21% (29 cases); index 1% high and 3% (34 cases); dielectric constant κ 3% low and 37% (76 cases); Tauc gap 13% low and 23% (31 cases, and 1 with no value). Over amorphous materials of all sorts, they were 1% high and 2% for 50 bond lengths, and 1% high and 13% for 53 coordination numbers. No formation energy or thermal conductivity was compared.", "properties": {"density": {"bar": "met", "least_change_taken_as_resolved": "12%"}, "Young's modulus": {"bar": "missed, with an error in a change of 21% (23% among films), against a bar of 11% and 64% for predicting no change", "least_change_taken_as_resolved": "26%"}, "refractive index": {"bar": "missed, with an error in a change of 4.1% among films, against a bar of 3.5% and 19% for predicting no change", "least_change_taken_as_resolved": "7%"}, "dielectric constant κ": {"bar": "missed, with an error in a change of 37% (45% among films), against a bar of 15% and 90% for predicting no change", "least_change_taken_as_resolved": "57%"}, "Tauc gap": {"bar": "missed, with an error in a change of 23%, against a bar of 9% and 39% for predicting no change", "least_change_taken_as_resolved": "26%"}, "mean bond length": {"bar": "missed, with an error in a change of 2.7% among films, against a bar of 2% and 22% for predicting no change", "least_change_taken_as_resolved": "4%"}, "mean coordination number": {"bar": "missed, with an error in a change of 13% (15% among films), against a bar of 10% and 69% for predicting no change", "least_change_taken_as_resolved": "17%"}}}, "caution": "Some of these results are doubtful; see the notes after them.", "atoms_in_the_cell": {"B": 15, "N": 33, "O": 25, "Si": 26}, "density_g_per_cm3": 2.345, "youngs_modulus_gpa": 107.385, "mean_coordination": 3.585, "mean_bond_length_angstrom": 1.628, "formation_energy_ev_per_atom": -1.683, "static_dielectric_constant": 5.217, "refractive_index": 1.716, "tauc_gap_ev": 5.359, "bulk_modulus_gpa": 69.215, "shear_modulus_gpa": 43.251, "electronic_dielectric_constant": 2.882, "hse06_gap_between_levels_at_gamma_ev": 5.046, "failures": [], "structure_from_the_learned_potential": {"cubic_cell_side_angstrom": 10.776, "positions_angstrom": {"B": [[0.457, 2.56, 7.105], [4.692, 5.096, 7.601], [2.228, 4.569, 2.452], [6.59, 4.297, 6.145], [4.912, 1.613, 4.572], [4.231, 10.729, 1.336], [10.506, 9.56, 6.265], [5.01, 8.831, 10.765], [9.381, 7.251, 2.018], [10.726, 10.41, 1.348], [6.307, 10.648, 0.33], [6.974, 4.05, 3.798], [7.081, 8.198, 7.641], [6.377, 10.363, 4.066], [8.158, 6.408, 8.977]], "N": [[7.935, 4.301, 6.615], [6.431, 9.115, 0.461], [9.789, 2.868, 7.192], [1.197, 2.557, 5.868], [9.908, 2.846, 10.103], [5.482, 4.12, 7.096], [9.19, 5.459, 9.411], [9.235, 8.635, 10.02], [4.178, 1.944, 5.849], [2.147, 0.802, 4.164], [8.008, 7.573, 1.656], [5.597, 0.417, 1.491], [4.38, 2.126, 3.278], [10.538, 5.786, 7.251], [5.682, 2.861, 0.561], [7.449, 3.184, 9.208], [1.054, 1.548, 10.578], [10.709, 10.296, 5.272], [6.007, 0.756, 4.519], [6.516, 0.579, 9.88], [1.816, 3.309, 3.105], [10.121, 8.745, 7.308], [2.998, 0.721, 1.444], [8.095, 7.105, 7.728], [6.821, 1.614, 7.253], [6.759, 9.188, 3.593], [1.245, 4.639, 9.692], [0.848, 9.8, 0.297], [10.251, 4.411, 4.792], [6.802, 3.189, 2.697], [3.939, 6.042, 8.052], [7.537, 9.551, 7.964], [0.822, 7.012, 9.972]], "O": [[4.047, 9.505, 0.683], [3.328, 6.333, 0.376], [9.205, 6.866, 5.254], [4.968, 10.571, 7.761], [7.21, 6.833, 9.901], [10.41, 7.909, 1.434], [6.176, 3.98, 4.894], [9.675, 0.289, 8.967], [9.863, 6.294, 2.831], [1.211, 2.47, 8.219], [9.639, 0.382, 0.9], [5.798, 7.912, 7.351], [4.763, 2.317, 8.765], [10.437, 1.819, 3.778], [0.275, 10.309, 2.632], [1.391, 5.143, 1.515], [3.246, 8.673, 7.712], [8.11, 4.42, 0.762], [7.799, 5.142, 3.735], [4.769, 8.091, 9.706], [3.474, 5.167, 2.668], [5.72, 5.399, 1.221], [5.061, 7.482, 2.233], [2.437, 0.266, 6.909], [2.931, 10.68, 9.464]], "Si": [[8.053, 2.825, 7.607], [9.272, 5.648, 4.139], [9.677, 4.404, 6.436], [8.674, 3.982, 10.1], [0.456, 0.396, 3.988], [5.185, 2.395, 7.164], [0.533, 3.099, 4.321], [2.069, 0.228, 0.025], [6.062, 2.291, 9.812], [4.352, 6.116, 1.648], [3.371, 10.27, 7.967], [6.63, 4.091, 1.26], [0.072, 5.737, 8.985], [4.402, 7.622, 8.176], [6.532, 8.282, 2.285], [10.139, 1.163, 10.322], [1.8, 5.822, 0.069], [0.049, 8.341, 10.719], [5.632, 2.03, 2.132], [6.504, 0.138, 8.153], [2.528, 1.419, 5.755], [9.547, 7.136, 6.819], [0.822, 2.997, 9.715], [2.775, 1.781, 2.89], [7.804, 8.053, 0.029], [9.163, 9.551, 8.575]]}}, "structure_relaxed_by_dft": {"cubic_cell_side_angstrom": 10.751, "positions_angstrom": {"B": [[0.463, 2.533, 7.072], [4.649, 5.015, 7.655], [2.204, 4.571, 2.438], [6.523, 4.332, 6.166], [4.912, 1.691, 4.497], [4.219, 10.711, 1.349], [10.493, 9.555, 6.273], [4.963, 8.804, 10.745], [9.365, 7.212, 2.002], [10.69, 10.362, 1.353], [6.292, 10.592, 0.36], [6.89, 4.231, 3.836], [7.066, 8.126, 7.608], [6.448, 10.497, 3.925], [8.15, 6.361, 8.923]], "N": [[7.881, 4.234, 6.594], [6.392, 9.056, 0.481], [9.768, 2.831, 7.159], [1.212, 2.562, 5.836], [9.9, 2.841, 10.115], [5.454, 4.051, 7.143], [9.176, 5.416, 9.371], [9.199, 8.595, 9.996], [4.235, 1.847, 5.813], [2.139, 0.796, 4.132], [7.987, 7.562, 1.676], [5.584, 0.383, 1.513], [4.323, 2.19, 3.262], [10.516, 5.753, 7.208], [5.765, 2.764, 0.644], [7.448, 3.129, 9.197], [1.067, 1.525, 10.542], [10.653, 10.323, 5.291], [6.158, 1.039, 4.143], [6.515, 0.529, 9.875], [1.776, 3.315, 3.081], [10.123, 8.724, 7.31], [2.991, 0.732, 1.433], [8.093, 7.051, 7.668], [6.814, 1.544, 7.227], [6.724, 9.257, 3.589], [1.265, 4.618, 9.657], [0.84, 9.771, 0.295], [10.189, 4.396, 4.77], [6.774, 3.325, 2.776], [3.921, 5.983, 8.1], [7.511, 9.483, 7.944], [0.809, 6.989, 9.924]], "O": [[4.001, 9.47, 0.702], [3.295, 6.377, 0.399], [9.281, 6.927, 5.197], [4.954, 10.509, 7.74], [7.198, 6.799, 9.85], [10.385, 7.892, 1.426], [6.044, 4.209, 4.91], [9.633, 0.289, 8.946], [9.859, 6.216, 2.762], [1.216, 2.453, 8.19], [9.599, 0.361, 0.9], [5.778, 7.827, 7.327], [4.767, 2.253, 8.786], [10.399, 1.81, 3.755], [0.263, 10.257, 2.639], [1.372, 5.134, 1.489], [3.228, 8.611, 7.658], [8.074, 4.438, 0.762], [7.731, 5.314, 3.804], [4.738, 8.085, 9.671], [3.447, 5.168, 2.67], [5.646, 5.37, 1.126], [5.072, 7.445, 2.285], [2.438, 0.265, 6.883], [2.922, 10.616, 9.428]], "Si": [[8.035, 2.774, 7.589], [9.265, 5.675, 4.118], [9.62, 4.37, 6.416], [8.651, 3.962, 10.093], [0.445, 0.389, 3.978], [5.196, 2.324, 7.179], [0.508, 3.1, 4.294], [2.077, 0.203, 0.026], [6.076, 2.246, 9.844], [4.331, 6.113, 1.655], [3.355, 10.207, 7.934], [6.598, 4.088, 1.28], [0.08, 5.701, 8.936], [4.382, 7.565, 8.159], [6.515, 8.289, 2.291], [10.117, 1.155, 10.307], [1.791, 5.821, 0.052], [0.045, 8.315, 10.681], [5.747, 1.958, 2.316], [6.488, 0.089, 8.162], [2.533, 1.406, 5.715], [9.56, 7.127, 6.783], [0.831, 2.974, 9.69], [2.745, 1.803, 2.855], [7.773, 8.005, 0.032], [9.135, 9.516, 8.559]]}}, "notes_on_the_results": {"known_limit": "Over the 6 cells of amorphous Si₆₄B₃₆ oxynitride with 56% N, 14 of the 89 B atoms have only two neighbours. The learned potential's fast quench often leaves such atoms, so boron's coordination here, and the properties that depend on it, needn't be a real glass's."}, "run_times": ["melt and quench on the learned potential PET-MAD-S 1.6 (with VASP's single points, to correct its pressure), 6 runs (97 to 104 atoms): 4,883 to 8,718 s each on 4 vCPUs (AMD EPYC).", "r²SCAN+rVV10 relaxation in VASP, 6 runs (97 to 104 atoms): 247 to 741 s each on 16 vCPUs (AMD EPYC, Intel Xeon).", "r²SCAN response to a field in VASP, 4 runs (97 to 104 atoms): 384 to 1,427 s each on 16 vCPUs (AMD EPYC, Intel Xeon).", "r²SCAN response to a field in VASP (again, by damped steps, as the Born charges had missed their sum rule) (97 atoms): 2,060 s on 16 vCPUs (AMD EPYC).", "r²SCAN+rVV10 force constants in VASP, 4 runs (97 to 104 atoms): 430 to 726 s each on 16 vCPUs (AMD EPYC, Intel Xeon).", "r²SCAN+rVV10 elastic constants in VASP, 6 runs (97 to 104 atoms): 655 to 1,036 s each on 16 vCPUs (AMD EPYC, Intel Xeon).", "HSE06 levels in VASP, 4 runs (97 to 104 atoms): 109 to 193 s each on 16 vCPUs (AMD EPYC).", "r²SCAN optical spectrum in VASP, 4 runs (97 to 104 atoms): 377 to 784 s each on 16 vCPUs (AMD EPYC, Intel Xeon)."]}